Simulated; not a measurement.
{"title": "SiF₂ leaving (*Si)(*SiF)SiF₂, on Si(110), with one F on each top Si atom (after 1 F₂)", "sort": "desorption of a product", "process": "chemical etching, by neutral molecules or atoms in a vacuum, with no ions, light or solvent", "equation": "(*Si)(*SiF)SiF₂ → the surface without it + SiF₂(g)", "notation": "A star marks an atom that is bound to the rest of the solid, a dot a dangling bond, and (g) one molecule or atom in the gas.", "surface": "Si(110), with one F on each top Si atom. It was made from the H-ended face, with F in place of each H. The surface had already been through (*Si)(*SiF)₂SiF + F₂(g) → (*Si)(*SiF)SiF₂ + *SiF₂. Each earlier step gave the lowest such product that a search found, whatever its barrier.", "series": [{"series": "A surface atom desorbs with its end groups (the atom's end groups: F₂; the atom's bonds to the solid: 2; the earlier steps: 1 × F₂; what leaves with it: F₂)", "what_changes": "the surface and its site", "here": "Si(110), with one F on each top Si atom; site 1; (*Si)(*SiF)SiF₂"}], "method": {"slab": "The slab was cut from the bulk crystal, with 5 atomic layers and an H-capped back. The lowest layer and its H are held. For this record DFT relaxed all but the 24 held atoms of the slab's 86 (Si₆₀H₁₂F₁₄), in a periodic cell of 11.53 by 10.87 Å at 90° (1.25 nm²) that is 25 Å high. The cell's sides and the held atoms' places were set beforehand, with our DFT code, another plane-wave PAW code.", "dft": "Plane-wave PAW DFT in VASP 6.6.1, with a cutoff of 500 eV, a 2×2 mesh of k-points shifted from Γ by 0.5 and 0.5 of a step, Gaussian smearing of 0.01 eV and a dipole correction. Each gas is one molecule in a box, at the same cutoff. The PAW datasets are VASP's F_GW_new, H_GW and Si, whose projectors are applied in real space on slabs. Structures were converged on r²SCAN+rVV10's own forces, to 0.03 eV/Å unless a doubt says otherwise, by our optimiser, in which a learned potential only chooses the next point. Each energy is then a single point from a fresh start, with its total moment held at a whole number. Where a closed shell on a slab had orbitals that polarise easily, or a narrow gap, a start with opposed moments was tried too, and a triplet if that won, if the gap was narrow or, in r²SCAN+rVV10, if one atom had filled and empty levels close together. A molecule with a small gap was tried at other total moments. Other methods began from r²SCAN+rVV10's moments, and on a slab kept an open shell's total. The lowest state is given, and that search can miss a lower one. The values in HSE06-D3(BJ), rev-vdW-DF2 and RPBE are such single points on r²SCAN+rVV10's structures, and not those methods' own minima or saddles. RPBE has no dispersion term, so can put a state that dispersion binds, as it does a large adsorbed molecule, far too high. Short launches in RPBE start each run, seed its spins, and print the charges of r²SCAN+rVV10's orbitals, which they then hold still. Their energies and forces, of which VASP can warn, aren't used. HSE06's exact exchange is on VASP's coarser grid (PRECFOCK = Fast), which by an estimate puts about 1% of such cases off by 0.02 to 0.05 eV, or over 10% of a small value.", "search": "Paths were searched with the potential PET-MAD (PET-MAD-S 1.6, learned from r²SCAN without spin), with D3(BJ) added. From 2 choices of reacting atoms it relaxed 287 poses with the bonds half made, tried to climb from 48 of them to saddles, and drove the bonds from 30 other starts, and found 45 paths, repeats included. The choices were of these sorts: directly; with its two neighbours drawn together. 6 of the lowest paths were then tried in DFT. A path, or another reaction altogether, may exist. Beside those counts, a second search from 39 new starts, with another learned potential, offered DFT two further paths. The lowest product was also sought by a second search, from new starts.", "zero_point_terms": "They are harmonic, from the vibrations of 11 atoms at and around the reacting bonds, with all the others held. DFT's are from central differences of 0.03 Å, which soften the turning of an X–H, so that a free H₂'s or HF's reads up to about 200i cm⁻¹. "}, "known_errors": ["Against seven measured activation energies of eliminations from silanes, halodisilanes and germanes in the gas, r²SCAN+rVV10 with zero-point terms was off by 0.18 eV on average (8%), and missed our mark on the changes between like reactions (0.28 eV off, or about 100% of their mean size). On those molecules ωB97M-V (7%) and CCSD(T) (5%) met our marks. Taking SiF₂, SiCl₂, GeCl₂ or GeBr₂ out of a whole dimer on a perfect (100) terrace needed about twice the energy that their measured desorption temperatures imply (2.1 eV or 93% more, for an assumed prefactor of 10¹⁴ per second), which missed our mark, so a real face probably loses them by another route. These checks, and any counts of repeated searches, are from calculations in our DFT code, another code. The quickest 26 of 28 steps that were searched afresh in both codes had the same sort of outcome, though in one a search found only a part of the path. Their r²SCAN+rVV10 barriers and other energies differed by a mean 0.018 eV (under 2%), and by at most 0.05 eV but for two reaction energies (0.13 and 0.28 eV), whose searches probably found different products. The other 2 weren't compared.", "In a random 44 steps with a whole barrier, a harder search from another seed moved that by a mean 0.04 eV (3%), and lowered no highest saddle by over 0.05 eV, but in two it found only a barrier 0.3 or 0.5 eV (5 or 48%) higher. Of eight with a partial or stray path, it lowered one by 1.05 eV (75% of those barriers' mean). Of 11 with no barrier, it gave a saddle in one. ", "Energies are electronic ones, extrapolated to no smearing, with no zero-point, thermal or entropy terms and no spin–orbit coupling. They hold for this slab and coverage, and the slab's size wasn't varied for this case.", "A surface that earlier steps prepared may not be in its lowest form. ", "An earlier step can leave the site far uphill, by up to 4 eV on diamond and SiC and about 1 eV on H-ended (110) faces of Si and Ge. The next step can relieve that strain, which may then be half or more of its reaction energy."], "reacting_bonds": {"mechanism_searched": "The reacting Si atom and its F₂ are drawn away from every atom that holds them.", "where_the_product's_search_began": "with its two neighbours drawn together", "bonds_to_break": ["Si49–Si46", "Si49–Si56"], "pairs_that_the_search_drew_together": ["Si46–Si56"]}, "outcome": "No path for this step was found, so the barrier is unknown. The search ended thus: “The search hadn't ended after 315 DFT calculations.” The product is the lowest that a separate search with the potential found, relaxed by DFT.", "values": [{"quantity": "barrier", "definition": "No path was found.", "eV": null}, {"quantity": "reaction energy", "definition": "The energy of the products apart less that of the surface before the step. It's negative where the step releases energy. The surface after is the lowest of 2 relaxed forms.", "eV": {"r²SCAN+rVV10": 1.66, "HSE06-D3(BJ)": 1.55, "rev-vdW-DF2": 1.08, "RPBE": 0.11}, "agreement": "The slab's 3 methods with dispersion agree on the sign, and span 0.58 eV, or 35% of r²SCAN+rVV10's value. RPBE, without dispersion, has the same sign as r²SCAN+rVV10.", "zero_point_term_to_add_eV": {"r²SCAN+rVV10": -0.1}}], "states": {"about": "All of these are r²SCAN+rVV10's, unless a key names another method. An atom's number is its place in the cell, and a bonded neighbour is any atom within about 1.3 times the sum of the covalent radii, which at a saddle can be a mere contact. Energies count from the surface before the step, with any arriving gas far away. A slab's gap and edges are those of the whole thin slab at its k-points, surface states and underside included, so they aren't the material's own. Those points omit Γ, so they can overstate even the slab's gap, and serve only to compare states. Where a molecule has no bound empty level, its LUMO is a state of its box. The dipole is the whole cell's, and is positive where its positive end is on top. Bader's charges are left out where their basins were doubtful, and on a slab with covalent bonds between like atoms, where their signs can mislead. Hirshfeld's are on another scale, and are usually several times smaller. ", "in_order": [{"state": "the surface before the step", "is": "a minimum", "energy_eV": 0.0, "lengths_Å": {"Si49–Si46": 2.34, "Si49–Si56": 2.36, "Si46–Si56": 3.9}, "bonded_neighbours_Å": {"Si46": "Si49 2.34, Si28 2.35, Si39 2.35, Si37 2.36", "Si49": "F73 1.59, F85 1.60, Si46 2.34, Si56 2.36", "Si56": "F80 1.60, Si53 2.36, Si49 2.36, Si38 2.36"}, "hirshfeld_charges_e": {"Si46": -0.02, "Si49": 0.32, "Si56": 0.19}, "gap_eV": {"r²SCAN+rVV10": 2.02, "HSE06-D3(BJ)": 2.45}, "band_edges_from_the_vacuum_eV": {"r²SCAN+rVV10": {"highest_filled": -7.08, "lowest_empty": -5.07}, "HSE06-D3(BJ)": {"highest_filled": -7.45, "lowest_empty": -4.99}}, "dipole_e_Å": -1.25}, {"state": "the surface after the step", "is": "a minimum", "lengths_Å": {"Si46–Si56": 2.55}, "bonded_neighbours_Å": {"Si46": "Si28 2.34, Si37 2.36, Si39 2.47, Si56 2.55", "Si56": "F80 1.60, Si53 2.35, Si38 2.40, Si46 2.55"}, "hirshfeld_charges_e": {"Si46": 0.02, "Si56": 0.21}, "gap_eV": {"r²SCAN+rVV10": 1.9, "HSE06-D3(BJ)": 2.33}, "band_edges_from_the_vacuum_eV": {"r²SCAN+rVV10": {"highest_filled": -6.98, "lowest_empty": -5.08}, "HSE06-D3(BJ)": {"highest_filled": -7.32, "lowest_empty": -4.99}}, "dipole_e_Å": -1.14}, {"state": "the leaving gas", "is": "a molecule of SiF₂", "bonded_neighbours_Å": {"Si49": "F85 1.60, F73 1.60"}, "hirshfeld_charges_e": {"Si49": 0.41}, "homo_lumo_gap_eV": {"r²SCAN+rVV10": 4.47, "HSE06-D3(BJ)": 5.39}}]}, "structures": {"about": "Positions in Å of the reacting groups and the atoms that hold them, with the vacuum along +z. The minima and saddles are r²SCAN+rVV10's. The slab is periodic in its plane, so two bonded atoms may be printed a cell apart.", "the surface before the step": "Si28 5.76 4.08 11.04; Si37 3.80 1.28 13.01; Si38 3.88 6.76 12.97; Si39 7.68 1.35 12.95; Si46 5.72 2.64 12.90; Si49 5.40 3.62 15.00; Si53 1.93 4.10 14.87; Si56 3.88 5.43 14.91; F73 4.55 2.56 15.84; F80 3.88 6.39 16.19; F85 6.79 3.54 15.77", "the surface after the step": "Si28 5.74 4.08 11.01; Si37 3.81 1.36 12.90; Si38 3.95 6.67 12.93; Si39 7.55 1.56 13.09; Si46 5.52 2.97 13.06; Si53 2.16 3.97 14.80; Si56 4.32 4.79 14.37; F80 4.93 5.37 15.74"}, "run_times": ["r²SCAN+rVV10 relaxation in VASP, with the learned potential PET-MAD choosing the steps, 2 runs (84 atoms): 562 to 653 s each on 16 vCPUs (AMD EPYC).", "r²SCAN+rVV10 single point in VASP, after a rough start in RPBE, 10 runs (83 to 86 atoms): 216 to 1,431 s each on 32 vCPUs (AMD EPYC, Intel Xeon).", "search for the lowest product with the learned potential PET-MAD and D3(BJ), 2 runs (86 atoms): 190 to 288 s each on 16 vCPUs (AMD EPYC).", "r²SCAN+rVV10 relaxation of a molecule in VASP, with the learned potential PET-MAD choosing the steps, 2 runs (2 to 3 atoms): 98 to 123 s each on 8 vCPUs (AMD EPYC, Intel Xeon).", "r²SCAN+rVV10 single point of a molecule in VASP, after a rough start in RPBE, 2 runs (2 to 3 atoms): 93 to 95 s each on 8 vCPUs (AMD EPYC, Intel Xeon).", "r²SCAN+rVV10 relaxation in VASP, with the learned potential PET-MAD choosing the steps, 7 runs (83 to 86 atoms): 350 to 1,467 s each on 32 vCPUs (AMD EPYC, Intel Xeon).", "relaxations with the learned potential PET-MAD and D3(BJ) (86 atoms): 200 s on 8 vCPUs (AMD EPYC).", "search for the step's paths with the learned potential PET-MAD and D3(BJ), 2 runs (86 atoms): 861 to 2,873 s each on 16 vCPUs (AMD EPYC, Intel Xeon).", "starts for a second search with the learned potential PET-MAD and D3(BJ), 2 runs (86 atoms): 214 to 335 s each on 8 vCPUs (AMD EPYC).", "searches for saddles and their ends with a learned potential, and not DFT, 2 runs (86 atoms): 27 to 49 s each on one shared H100.", "single points on a second search's paths with the learned potential PET-MAD and D3(BJ), 2 runs (86 atoms): 48 to 49 s each on 4 vCPUs (AMD EPYC).", "r²SCAN+rVV10 search for saddles and their ends in VASP, with the learned potential PET-MAD choosing the steps, 2 runs (86 atoms): 86,490 to 86,668 s each on 32 vCPUs (AMD EPYC, Intel Xeon).", "first guesses at the step's saddles with the learned potential PET-MAD and D3(BJ) (86 atoms): 313 s on 16 vCPUs (AMD EPYC).", "relaxations with a learned potential, and not DFT (83 atoms): 6 s on one shared H100.", "checks of the proposed structures with the learned potential PET-MAD and D3(BJ) (86 atoms): 30 s on 8 vCPUs (Intel Xeon).", "rev-vdW-DF2 single point of a molecule in VASP, after a rough start in RPBE (3 atoms): 39 s on 8 vCPUs (AMD EPYC).", "RPBE single point of a molecule in VASP, after a rough start in RPBE (3 atoms): 18 s on 8 vCPUs (AMD EPYC).", "HSE06-D3(BJ) single point of a molecule in VASP, after a rough start in RPBE (3 atoms): 26 s on 8 vCPUs (AMD EPYC).", "rev-vdW-DF2 single point in VASP, after a rough start in RPBE, 2 runs (83 to 86 atoms): 205 to 222 s each on 16 vCPUs (AMD EPYC).", "RPBE single point in VASP, after a rough start in RPBE, 2 runs (83 to 86 atoms): 169 to 189 s each on 16 vCPUs (AMD EPYC).", "HSE06-D3(BJ) single point in VASP, after a rough start in RPBE, 2 runs (83 to 86 atoms): 939 to 1,290 s each on 32 vCPUs (AMD EPYC).", "r²SCAN+rVV10 force constants by finite differences in VASP, 2 runs (83 to 86 atoms): 2,995 to 6,437 s each on 32 vCPUs (AMD EPYC).", "r²SCAN+rVV10 force constants by finite differences in VASP (3 atoms): 371 s on 8 vCPUs (AMD EPYC)."]}